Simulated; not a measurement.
{"formula": "Ge2TeSe", "space_group": "R3m", "property": "point defect", "of": {"defect": "As on Ge's site", "site": ["Ge", "3a", 0, 0, 0.17]}, "method": {"name": "r²SCAN+rVV10 supercell at one k-point, searched from several starting structures in PBEsol, corrected for its size, and set against HSE06's band edges", "program": "VASP 6.6.1, with our DFT code for the band edges and the permittivity, and pydefect 0.10.1 for the correction", "known_error": "Twenty donors' levels were 0.15 eV from measured ones on average, but the seven deeper than 0.1 eV were 0.4 off and the worst 1.4; formation energies were 0.5 eV off for Schottky and Frenkel pairs, nearly all in halides, and a like calculation of neutral oxygen vacancies was 0.8 eV off."}, "notes": ["Charges from +1 to −1 were calculated, in a supercell of 48 atoms whose images lie 11.4 Å apart. There, at one mean-value k-point, away from Γ, VASP relaxed eleven defect structures with PBEsol, and then, with r²SCAN+rVV10, the best at each charge that the defect held. A relaxation stops, often at its first step in the second functional, once it is predicted to gain under 4 meV more in the first or 8 meV in the second, and that gain is counted. One that runs out of steps may have up to 50 meV left. The size correction (after Kumagai and Oba) uses a static permittivity of 16 to 26 by axis. Of two sites it is on the one that is lowest at a charge of +1, by 0.08 eV in PBEsol. Its other charges were started only there, and on another site its levels may differ.", "Only the nearest neighbours are listed, so longer bonds may be left out.", "The remaining notes are on the crystal's structure and ground state.", "With spin–orbit coupling a gap in r²SCAN+rVV10 is usually too narrow, so it needn't be nearer the real one than the gap without."], "caution": "Some of these results are doubtful; see the notes after them.", "values": {"host_band_gap_eV": 0.45, "stable_charges": [0, -1], "transition_levels": [{"charges": "0/-1", "above_valence_band_eV": 0.01, "below_conduction_band_eV": 0.44, "kind": "shallow acceptor"}], "formation_energy_with_fermi_level_at_valence_band_top_eV": {"+1": 0.67, "0": 0.36, "-1": 0.37}, "formation_energy_with_fermi_level_in_mid_gap_eV": 0.15, "growth_for_these_energies": {"favours_the_defect": "most", "chemical_potentials_from_elements_at_0_K_eV": {"As": -0.13, "Ge": -0.07}, "in_equilibrium_with": ["the phases into which the crystal would decompose, in its place", "solid GeSe from Alexandria", "solid GeSe₂ from the Materials Project", "solid GeAsSe from the Materials Project"]}}, "structure": {"cell": {"a": 3.941, "c": 23.933}, "sites": [["Ge", "3a", 0, 0, 0], ["Ge", "3a", 0, 0, 0.17], ["Te", "3a", 0, 0, 0.5681], ["Se", "3a", 0, 0, 0.3864]], "relaxed_in": "r²SCAN+rVV10", "starting_structure": "a calculated one from the Alexandria database"}, "ground_state": {"method": "r²SCAN+rVV10", "program": "our DFT code", "energy_above_hull_meV_per_atom": 85, "magnetic_order": "none"}, "notes_on_the_results": {"notes": ["Aligned by the mean electrostatic potential, HSE06's valence-band top lies 0.04 eV below r²SCAN+rVV10's, and its conduction-band bottom 0.15 eV above r²SCAN+rVV10's, whose gap is 0.26 eV with the supercell's settings. These values leave out spin–orbit coupling, which narrows the ground state's gap by 0.14 eV. Unless it is said below, a deep level stays put while those edges move, so its depth changes by that edge's shift.", "The level (0/−1) is shallow: no deeper state of its hole was found by a search that began in PBEsol, and a hydrogen-like model with a calculated band mass of 0.4 free-electron masses binds it by roughly 0.011 eV. No positive state was found to be stable in the gap (though the crossing (+1/−1) lies only 0.15 eV inside the valence band).", "At a charge of −1, it has 1 Ge at 2.65 Å, 2 Te at 2.69 to 2.79 Å and 2 Se at 3.04 to 3.10 Å, where Ge had 3 Te at 2.75 Å (of which 1 Te is now 3.82 Å away), and lies 1.0 Å off the site.", "At a charge of +1 it or the atoms near it can rearrange, but the best such structure that was found misses being stable by 0.31 eV where it comes nearest: it has 3 Te at 2.65 to 2.69 Å, where Ge had 3 Te at 2.75 Å, and lies 0.3 Å off the site.", "These energies put the crystal 85 meV per atom above its competing phases of other formulas, so it is taken as level with them, which narrows the chemical potentials' range or fixes them.", "With the Fermi level less than 0.08 eV below the conduction-band bottom its energy is below zero, so it would form until it had pushed the Fermi level back. No growth is in equilibrium with so unstable a crystal. Its own atoms' chemical potentials are on average 0.09 eV higher than those that are used, and one element's may be many times that, which would shift the formation energies, but not the levels.", "The remaining notes are on the crystal's structure and ground state.", "Another structure of this formula, one from the Materials Project in space group R-3m, whose strongest bonds, judged by their lengths, form a three-dimensional network, lies 11 meV per atom below the crystal.", "In r²SCAN+rVV10, a gap as narrow as this crystal's is often half the real one, or less."]}, "run_times": {"this_property": ["Our DFT code, r²SCAN single point, 2 runs (4 atoms): 5 s (100 k-points) and 7 s (432 k-points) on 4 vCPUs (AMD EPYC).", "Our DFT code, r²SCAN single point with band energies, 6 runs (4 atoms, 256 k-points): from 6 s (bands at 23 k-points) to 10 s (bands at 152 k-points) on 4 vCPUs (AMD EPYC), summing to 45 s.", "Our DFT code, HSE06 single point with band energies (4 atoms, 196 k-points, bands at 6 k-points): 80 s on 16 vCPUs (AMD EPYC).", "Our DFT code, r²SCAN DFPT Γ-point phonons, permittivity and Born charges with their ground state (4 atoms, 256 k-points, 864-point k-mesh for the density and further k-points of its own for the field's response): 37 s on 16 vCPUs (AMD EPYC).", "pydefect, finite-size charge corrections, 10 runs: 2 to 3 s each on 4 vCPUs (AMD EPYC), summing to 29 s.", "Its runs, timed or not, include those on the perfect crystal, and any on an element, but not those behind its hull of competing phases."]}}